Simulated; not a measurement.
{"property": "the formation energy and dipole of a step, from a vicinal face", "crystal": "hcp Co", "terrace": "(10-11)", "step": "the step along [-12-10] (that of faces tilted towards (0001))", "vicinal_face": "(10-12)", "PBEsol_sizes_ang": {"terraces' width": 5.5, "step's period": 2.45, "step's height": 1.87}, "series": ["The step along [-12-10] (that of faces tilted towards (0001)) on Co(10-11), by the terraces' width", "The step along [-12-10] (that of faces tilted towards (0001)) between (10-11) terraces, on the (10-12) faces of hcp crystals, by the crystal"], "method": "Plane-wave PAW DFT in VASP 6.6.1, in r²SCAN+rVV10, PBEsol, RPBE and LDA, with the dataset Co (made for PBE), a cutoff of 400 eV and 0.3 eV of first-order Methfessel–Paxton smearing, from which the energies are extrapolated to none. In rVV10, b is 11.95. PBEsol relaxed the atoms, keeping their symmetry, until no force passed 0.010 eV/Å, with rough real-space projectors and 56 k-points in the whole zone. Each method's energy is a single point on that structure, stretched to the method's own bulk lattice, on 280 k-points in PBEsol and as dense a mesh in the others. Each slab's energy includes a small correction for the truncation of its Ewald sum. The runs began ferromagnetic, with collinear spins. There is no spin–orbit, zero-point or thermal term. No reconstruction was tried, though some real faces and edges have one.", "definitions": "A vicinal face is a regular staircase of terraces and steps, each one layer high. The step's energy is the face's energy less that of its terraces, for each period or length of step, so it includes the steps' interaction at this spacing. The terraces' part is read from a straight line through the energies of relaxed flat slabs of 4 to 14 layers, whose single points have 987 k-points, at as many Co atoms for the area projected on the terrace. That fit, and the mean that gives the terrace's work function, weight the thicker slabs more. A layer is a close pair of atomic planes, and the terrace ends in a whole pair. No rotation maps this terrace onto itself, so of two steps that descend opposite ways along its mirror line, only the sum of the energies is free of convention. Each one's own depends on our counting the terraces' area by perpendicular projection. The edge can end at different rows of atoms, and 2 such endings are given, from the lowest in PBEsol up. The dipole is the fall in the work function from the flat terrace's, times the face's area for each period of step and the vacuum's permittivity, and is positive with its positive end outward. Each slab was cut from the bulk crystal with a centre of inversion, so that its two faces are alike, and no atom is held. Lengths are in Å, and atoms are listed from the outermost in. Neighbours are those within 2.92 Å as cut. An atom's move and the mean change in its distances to them are from the slab as cut. Its d centre is the mean energy of its filled d states, relative to the Fermi level. Its moment is that within its PAW sphere.", "known_errors": "This method missed our check against 13 measured step energies, some of which are free energies at high temperature. r²SCAN+rVV10's median error was 17% (PBEsol 11%, LDA 14%, RPBE 41%), within our mark of 20%, but only 61% of clearly different pairs came in the right order, where we asked for 80%. Its eight values on Cu, Ag, Pt and Pb were all within 20%, and two on TiN(100) within 31%. On Nb(110) it was five times the measured value, whose surface probably held oxygen. Its dipoles were 28% under the measured one on Cu(111), and 76% under on Pt(111). In PBEsol tests, steps' energies on Cu(111), Cu(100), Ru(0001), Mo(110) and Ir(111) stayed within ±1.5% in slabs 16 to 24 Å thick. Al's were up to 17% higher at 18 Å than at 24 Å with a denser k-mesh and wider smearing, and their dipoles were up to 3.5 times as large, or of the other sign. From 24 to 36 Å, four of Al's then stayed within ±3%, though their dipoles still moved by 10 to 28%. One on Ir(110) varied by ±9% from 18 to 30 Å, one on Pb(100) by ±10% from 18 to 24 Å, and one on Pb(111) by ±13% from 18 to 36 Å. On wide terraces of Cu and Ag, a k-mesh 1.7 times as dense each way moved them by 1 to 3%. Relaxing in each method moved those on Cu, Ru, Mo and TiN(100) by at most 0.5%. None of 13 steps found a lower structure when shaken in a cell twice as long. For cobalt, r²SCAN+rVV10 may be unreliable. Unlike PBEsol, RPBE and the LDA, it puts the fcc crystal below the hcp one in our runs, and its energies of steps on fcc Co(100) are 53 to 71% above PBEsol's.", "endings": [{"ending": "the first, in which the atom with fewest neighbours is Co, with 7", "step_energy_meV_per_period": {"r²SCAN+rVV10": 232, "PBEsol": 255, "RPBE": 192, "LDA": 287}, "step_energy_meV_per_ang": {"r²SCAN+rVV10": 93.9, "PBEsol": 104.0, "RPBE": 76.4, "LDA": 118.2}, "agreement": "The methods agree on its sign, and their range is 39% of their mean.", "changes_in_PBEsol's_energy_per_period_in_numerical_checks": {"a slab about 13 Å thick in place of 18": "-2 meV (1%)", "a k-mesh about 1.25 times as coarse each way": "+0 meV (0%)", "the two flat slabs of the nearest thicknesses in place of the line through all": "+0 meV (0%)"}, "vicinal_face's_surface_energy_J_per_m2": {"r²SCAN+rVV10": 2.947, "PBEsol": 2.983, "RPBE": 2.238, "LDA": 3.264}, "vicinal_face's_work_function_eV": {"r²SCAN+rVV10": 4.59, "PBEsol": 4.59, "RPBE": 4.27, "LDA": 4.9}, "step_dipole_debye_per_period": {"r²SCAN+rVV10": 0.092, "PBEsol": 0.137, "RPBE": 0.125, "LDA": 0.131}, "change_in_PBEsol's_dipole_on_the_thinner_slab": "-0.005 debye (4%)", "in_PBEsol": {"missing_neighbours_per_period_beyond_the_terraces'": 1.44, "estimate_from_the_terrace's_energy_and_square_roots_of_neighbour_counts_meV_per_period": 456, "fall_in_the_step's_energy_by_relaxation_meV_per_period": 43, "slab": {"face": "(10-12)", "atoms": {"Co": 24}, "thickness_in_the_terrace's_layers": 9.8, "cell_ang": [[2.454, 0.0, 0.0], [0.0, 5.81, 0.0], [0.0, 0.0, 28.4]], "upper_face's_atoms_that_lack_neighbours": ["Co at 0.61 4.22 22.31; 7 neighbours; moved by +0.00 -0.05 -0.10; bonds -2.0%; d centre -2.04 eV; 1.83 μB", "Co at 0.61 1.87 21.89; 8 neighbours; moved by +0.00 +0.00 -0.04; bonds -1.1%; d centre -2.08 eV; 1.80 μB", "Co at 1.84 0.00 21.01; 11 neighbours; moved by +0.00 -0.01 +0.05; bonds -0.3%; d centre -2.12 eV; 1.54 μB"]}}}, {"ending": "the second, in which the atom with fewest neighbours is Co, with 7", "step_energy_meV_per_period": {"r²SCAN+rVV10": 278, "PBEsol": 294, "RPBE": 217, "LDA": 322}, "step_energy_meV_per_ang": {"r²SCAN+rVV10": 112.6, "PBEsol": 119.9, "RPBE": 86.4, "LDA": 132.4}, "agreement": "The methods agree on its sign, and their range is 38% of their mean.", "changes_in_PBEsol's_energy_per_period_in_numerical_checks": {"a slab about 13 Å thick in place of 18": "-4 meV (1%)", "a k-mesh about 1.25 times as coarse each way": "+1 meV (0%)", "the two flat slabs of the nearest thicknesses in place of the line through all": "+0 meV (0%)"}, "vicinal_face's_surface_energy_J_per_m2": {"r²SCAN+rVV10": 2.998, "PBEsol": 3.027, "RPBE": 2.265, "LDA": 3.303}, "vicinal_face's_work_function_eV": {"r²SCAN+rVV10": 4.6, "PBEsol": 4.62, "RPBE": 4.31, "LDA": 4.93}, "step_dipole_debye_per_period": {"r²SCAN+rVV10": 0.091, "PBEsol": 0.126, "RPBE": 0.109, "LDA": 0.118}, "change_in_PBEsol's_dipole_on_the_thinner_slab": "-0.003 debye (2%)", "in_PBEsol": {"missing_neighbours_per_period_beyond_the_terraces'": 1.44, "estimate_from_the_terrace's_energy_and_square_roots_of_neighbour_counts_meV_per_period": 426, "fall_in_the_step's_energy_by_relaxation_meV_per_period": 61, "slab": {"face": "(10-12)", "atoms": {"Co": 24}, "thickness_in_the_terrace's_layers": 9.8, "cell_ang": [[2.454, 0.0, 0.0], [0.0, 5.81, 0.0], [0.0, 0.0, 28.9]], "upper_face's_atoms_that_lack_neighbours": ["Co at 0.00 3.97 22.77; 7 neighbours; moved by +0.00 -0.03 -0.14; bonds -2.1%; d centre -1.97 eV; 1.77 μB", "Co at 1.23 2.12 21.90; 9 neighbours; moved by +0.00 -0.01 -0.03; bonds -0.9%; d centre -2.08 eV; 1.71 μB", "Co at 1.23 5.60 21.50; 10 neighbours; moved by +0.00 +0.04 +0.05; bonds -0.2%; d centre -2.12 eV; 1.67 μB"]}}}], "terrace's_surface_energy_J_per_m2": {"r²SCAN+rVV10": 2.836, "PBEsol": 2.848, "RPBE": 2.146, "LDA": 3.101}, "terrace's_work_function_eV": {"r²SCAN+rVV10": 4.83, "PBEsol": 4.96, "RPBE": 4.58, "LDA": 5.25}, "bulk_lattices_ang": {"r²SCAN+rVV10": {"a": 2.465, "c": 4.004}, "PBEsol": {"a": 2.454, "c": 3.961}, "RPBE": {"a": 2.514, "c": 4.067}, "LDA": {"a": 2.43, "c": 3.918}}, "bulk_moments_muB": {"r²SCAN+rVV10": 1.8, "PBEsol": 1.59, "RPBE": 1.66, "LDA": 1.51}, "run_times": ["r²SCAN+rVV10 fit of a bulk lattice, in VASP (2 atoms): 2,502 s on 16 vCPUs (AMD EPYC).", "PBEsol fit of a bulk lattice, in VASP (2 atoms): 775 s on 16 vCPUs (AMD EPYC).", "RPBE fit of a bulk lattice, in VASP (2 atoms): 839 s on 16 vCPUs (AMD EPYC).", "LDA fit of a bulk lattice, in VASP (2 atoms): 757 s on 16 vCPUs (AMD EPYC).", "PBEsol relaxation of a slab, in VASP, 15 runs (8 to 28 atoms): 586 to 7,277 s each on 16 vCPUs (AMD EPYC, Intel Xeon).", "r²SCAN+rVV10 single point of a slab, in VASP, 15 runs (8 to 28 atoms): 2,166 to 33,073 s each on 16 vCPUs (AMD EPYC, Intel Xeon).", "PBEsol relaxation of a slab, in VASP, which ended unfinished, 3 runs (26 to 28 atoms): 7,370 to 7,522 s each on 16 vCPUs (AMD EPYC, Intel Xeon).", "PBEsol single point of a slab, in VASP, 20 runs (8 to 28 atoms): 605 to 14,544 s each on 16 vCPUs (AMD EPYC, Intel Xeon).", "RPBE single point of a slab, in VASP, 13 runs (8 to 28 atoms): 666 to 13,649 s each on 16 vCPUs (AMD EPYC, Intel Xeon).", "LDA single point of a slab, in VASP, 16 runs (8 to 28 atoms): 484 to 13,842 s each on 16 vCPUs (AMD EPYC, Intel Xeon)."]}